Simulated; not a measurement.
{"formula": "Mg3BiN", "space_group": "Pm-3m", "property": "point defect", "of": {"defect": "Li on Mg's site"}, "method": {"name": "r²SCAN supercell at one k-point, searched from several starting structures in PBEsol, corrected for its size, and set against HSE06's band edges", "program": "VASP 6.6.1, with our DFT code for the band edges and the permittivity, and pydefect 0.10.1 for the correction", "known_error": "Twenty-four acceptors' levels were 0.26 eV from measured ones on average, and mostly too deep; formation energies were 0.5 eV off for Schottky and Frenkel pairs, nearly all in halides, and a like calculation of neutral oxygen vacancies was 0.8 eV off."}, "notes": ["Charges from +1 to −1 were calculated, in a supercell of 50 atoms whose images lie 9.8 Å apart. There, at one mean-value k-point, away from Γ, VASP relaxed ten defect structures with PBEsol, and then, with r²SCAN, the best at each charge that the defect held. A relaxation stops, often at its first step in the second functional, once it is predicted to gain under 4 meV more in the first or 8 meV in the second, and that gain is counted. One that runs out of steps may have up to 50 meV left. The size correction (after Kumagai and Oba) uses a static permittivity of 27.", "Only the nearest neighbours are listed, so longer bonds may be left out.", "The remaining notes are on the crystal's structure and ground state.", "Without spin–orbit coupling, the gap in r²SCAN of a compound of Pb, Bi or Po can be far wider than the real one, as it is in PbTe and Bi₂Te₃.", "With spin–orbit coupling a gap in r²SCAN is usually too narrow, so it needn't be nearer the real one than the gap without."], "caution": "Some of these results are doubtful; see the notes after them.", "structure": {"cell": {"a": 4.396}, "sites": [["Mg", "3c", 0, 0.5, 0.5], ["Bi", "1a", 0, 0, 0], ["N", "1b", 0.5, 0.5, 0.5]], "relaxed_in": "r²SCAN", "starting_structure": "a calculated one from the Open Quantum Materials Database"}, "values": {"host_band_gap_eV": 1.26, "stable_charges": [0, -1], "transition_levels": [{"charges": "0/-1", "above_valence_band_eV": 0.01, "below_conduction_band_eV": 1.25, "kind": "shallow acceptor"}], "formation_energy_with_fermi_level_at_valence_band_top_eV": {"0": 1.17, "-1": 1.18}, "formation_energy_with_fermi_level_in_mid_gap_eV": 0.55, "growth_for_these_energies": {"favours_the_defect": "most", "chemical_potentials_from_elements_at_0_K_eV": {"Li": -1.04, "Mg": -0.58}, "in_equilibrium_with": ["elemental Bi", "solid Mg₃N₂ from the Materials Project", "solid LiMgBi from the Materials Project"]}}, "ground_state": {"method": "r²SCAN", "program": "our DFT code", "energy_above_hull_meV_per_atom": 0, "magnetic_order": "none"}, "notes_on_the_results": {"notes": ["Aligned by the mean electrostatic potential, HSE06's valence-band top lies 0.27 eV below r²SCAN's, and its conduction-band bottom 0.08 eV below r²SCAN's, whose gap is 1.07 eV with the supercell's settings. These values leave out spin–orbit coupling, which narrows the ground state's gap by 0.41 eV. Unless it is said below, a deep level stays put while those edges move, so its depth changes by that edge's shift.", "The level (0/−1) is shallow: no deeper state of its hole was found by a search that began in PBEsol, and a hydrogen-like model with a calculated band mass of 0.4 free-electron masses binds it by under 0.01 eV.", "At a charge of −1, it has 2 N at 2.27 to 2.32 Å and 4 Bi at 3.10 Å, where Mg had 2 N at 2.20 Å and 4 Bi at 3.11 Å.", "With the Fermi level at the valence-band top, the formation energy is 8.63 eV at a charge of +1. By these runs that charge is never stable, and in a larger cell the defect may not keep it.", "N₂ is taken as no richer than at 1000 K and 1 bar, and all else is at 0 K. With the Fermi level less than 0.08 eV below the conduction-band bottom its energy is below zero, so it would form until it had pushed the Fermi level back."]}, "run_times": {"this_property": ["Our DFT code, r²SCAN single point (5 atoms, 108 k-points): 5 s on 4 vCPUs (AMD EPYC).", "Our DFT code, HSE06 single point with band energies (5 atoms, 256 k-points, bands at 3 k-points): 24 s on 16 vCPUs (Intel Xeon).", "Our DFT code, r²SCAN single point with band energies (5 atoms, 256 k-points, bands at 4 k-points): 8 s on 4 vCPUs (Intel Xeon).", "Our DFT code, r²SCAN DFPT Γ-point phonons, permittivity and Born charges with their ground state (5 atoms, 256 k-points, 2,048-point k-mesh for the density and further k-points of its own for the field's response): 2.0 min on 4 vCPUs (Intel Xeon).", "pydefect, finite-size charge corrections, 9 runs: 2 s each on 4 vCPUs (Intel Xeon), summing to 18 s.", "Its runs, timed or not, include those on the perfect crystal, and any on an element, but not those behind its hull of competing phases."]}}